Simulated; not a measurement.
{"formula": "LiBiMnBr6", "space_group": "P-31c", "property": "magnetic ordering temperature, exchange couplings and magnons", "method": {"name": "r²SCAN+U+rVV10 (U = 1.7 eV on Mn) fit to collinear orders' energies, with a classical Monte Carlo", "program": "The DFT code and UppASD 6.0.2", "known_error": "On oxides and fluorides with a U it was mostly too low, and came within a quarter of the measured ordering temperature for 7 of 9 in our first test but only 1 of 11 in a second, where it gave 0.1 to 2 times the measured one, and it was far too high for a ferromagnetic iodide."}, "notes": ["The couplings are from the energies of collinear orders, with the relaxed crystal held. 9 runs were made, in cells of up to 36 atoms. The k-meshes have 8 to 32 points.", "The magnons are from linear spin-wave theory without anisotropy.", "The Curie–Weiss temperature is much rougher than an ordering temperature, and can have the wrong sign where couplings compete.", "A coupling's neighbours are the number of such pairs that an atom of its first site has, on average.", "With the same couplings, quantum spins S would have mean-field and Curie–Weiss temperatures (S + 1)/S times as large as these classical ones.", "With a U the couplings and magnons may still be too strong. Classical spins order too low, which can hide that in the temperature.", "The values leave out spin–orbit coupling.", "The remaining notes are on the crystal's structure and ground state.", "In our tests on five chlorides and bromides, the gap in r²SCAN with a U was up to 1.5 eV too narrow.", "With spin–orbit coupling a gap in r²SCAN+U+rVV10 is usually too narrow, so it needn't be nearer the real one than the gap without.", "r²SCAN+U+rVV10 can choose the wrong magnetic order, or give one to a crystal that really has none."], "values": {"neel_temperature_K": 2.3, "mean_field_temperature_K": 3.3, "curie_weiss_temperature_K": -4.0, "model_keeps_the_order": true, "magnon_bandwidth_meV": 0.38, "fastest_magnon_speed_km_per_s": 0.35, "slowest_magnon_speed_km_per_s": 0.14, "mean_spins_with_what_they_induce_μB": {"Mn": 5.0}, "chief_couplings": [{"pair": "Mn–Mn", "distance_Å": 6.9, "neighbours": 6, "spins": "parallel", "J_meV": -0.01}, {"pair": "Mn–Mn", "distance_Å": 7.38, "neighbours": 6, "spins": "opposed", "J_meV": -0.16}]}, "structure": {"cell": {"a": 6.904, "c": 12.413}, "sites": [["Li", "2b", 0, 0, 0], ["Bi", "2c", "1/3", "2/3", 0.25], ["Mn", "2d", "2/3", "1/3", 0.25], ["Br", "12i", 0.0196, 0.3471, 0.623]], "relaxed_in": "r²SCAN+U+rVV10 (U = 1.7 eV on Mn)", "starting_structure": "a guess, made by putting other elements into a known structure and scaling its cell"}, "ground_state": {"method": "r²SCAN+U+rVV10", "program": "dft", "energy_above_hull_meV_per_atom": 21, "magnetic_order": "antiferromagnetic"}, "notes_on_the_results": {"notes": ["They are fitted to E = −Σ J e·e over pairs of unit vectors, so a positive J favours parallel spins. There are 2 couplings, out to 7.4 Å, which take in those of longer bonds. The fit misses the energies by 0.01 meV per spin, where those energies span 0.94 meV per spin.", "All of one atom's couplings add up to: Mn +0.86 meV. In such a sum each counts as positive where it favours this order. In the model, parallel spins lie 0.94 meV per spin above this order, with the structure held.", "In the model this order is stable against every small turn, so no spiral, canting or other order lies lower."]}, "run_times": {"this_property": ["r²SCAN+U+rVV10 single point, 2 runs (18 atoms, 32 k-points, spin-polarised): 21 to 24 s each on 4 vCPUs (Intel Xeon).", "r²SCAN+U+rVV10 single point, 7 runs (36 atoms, spin-polarised): from 14 s to 31 s (both of those: 8 k-points) on 16 vCPUs (Intel Xeon), summing to 2.7 min.", "UppASD, classical Heisenberg Monte Carlo temperature scan with the model's ground state and spin waves (2 spins and 12 couplings per cell, supercells of some thousands of spins): 21 s on 16 vCPUs (AMD EPYC).", "Together these used 52 vCPU-minutes."]}}